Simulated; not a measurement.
{"formula": "Ca2ZnBiSb", "space_group": "Pmmn", "property": "refractive index and optical absorption", "method": {"name": "r²SCAN with spin–orbit coupling, by independent particles, with the shift that would give HSE06's gap without the coupling, and without excitons, local fields or phonons", "program": "dft", "known_error": "In our tests it missed 15 measured gaps of compounds of Tl, Pb or Bi by 0.4 eV on average, mostly too low, and eight refractive indices were 4% too high."}, "notes": ["Each transition is smeared by 0.1 eV, which limits how well an onset is placed.", "The remaining notes are on the crystal's structure and ground state.", "Without spin–orbit coupling, the gap in r²SCAN+rVV10 of a compound of Pb, Bi or Po can be far wider than the real one, as it is in PbTe and Bi₂Te₃."], "structure": {"origin_choice": 2, "cell": {"a": 4.529, "b": 8.059, "c": 7.843}, "sites": [["Ca", "4e", 0.25, 0.5088, 0.2242], ["Zn", "2a", 0.25, 0.25, 0.5887], ["Bi", "2b", 0.25, 0.75, 0.6039], ["Sb", "2a", 0.25, 0.25, 0.9191]], "relaxed_in": "r²SCAN+rVV10", "starting_structure": "a calculated one from the Alexandria database"}, "values": {"refractive_index_at_long_wavelengths": 4.05, "electronic_permittivity": 16.4, "refractive_index_at_589_nm": 4.3, "refractive_index_at_589_nm_by_polarisation": {"along a": 4.2, "along b": 4.15, "along c": 4.6}, "birefringence_at_long_wavelengths": 1.029, "birefringence_at_589_nm": 0.451, "abbe_number": null, "onset_of_direct_absorption_at_1_per_μm_eV": 0.37, "onset_above_band_gap_eV": 0.17, "onset_of_direct_absorption_at_10_per_μm_eV": 1.58, "direct_absorption_at_589_nm_per_μm": 35, "efficiency_of_an_ideal_solar_cell_0.5_μm_thick_by_direct_absorption_percent": 1.4}, "ground_state": {"method": "r²SCAN+rVV10", "program": "dft", "energy_above_hull_meV_per_atom": 10, "magnetic_order": "none"}, "notes_on_the_results": {"notes": ["Every transition is moved up by 0.14 eV, which without the coupling would make the least direct gap 0.30 eV, as in HSE06. The coupling widens r²SCAN's least direct gap by 0.03 eV, to 0.19 eV, which the shift makes 0.33 eV. It narrows r²SCAN's band gap by 0.08 eV, and the same change turns the 0.28 eV in HSE06 into 0.20 eV.", "Some polarisation reaches 1 per μm at 0.33 eV, and at 0.56 eV all of them do, a spread of 0.23 eV. By axis, it is first reached at 0.33 eV along a, 0.56 eV along b and 0.42 eV along c.", "Up to 7 eV, the mean ε₂, smoothed by 0.1 eV, has peaks of 4.8 at 0.6 eV and 18 at 2.7 eV.", "Light of 589 nm lies above the direct gap, so the index there is the real part of a complex one, which we haven't tested and which can change fast with the wavelength. The mean index doesn't rise from 656 nm to 486, where it is 4.42 and 3.92, so it has no Abbe number.", "Sunlight (AM1.5G) offers 69.0 mA/cm² above the band gap of 0.20 eV, of which a film 500 nm thick on a mirror, with no reflection at its front, absorbs 67.1 by direct transitions. With only the radiative loss of a perfect absorber with that gap, a film's efficiency would be 1.4%.", "Without the coupling, by the same functional and shift, absorption would reach 1 per μm at 0.81 eV, which is 0.53 eV above its band gap of 0.28 eV; the spread between polarisations would be 0.84 eV; at 589 nm the absorption would be 27 per μm and the index 5.02; a film's efficiency would be 3.1%.", "The onsets share the error of HSE06's gap. In our tests on 27 semiconductors to which it gave under 1 eV, HSE06 missed the measured gap by 0.2 eV on average."]}, "run_times": {"this_property": ["r²SCAN single point, 2 runs (10 atoms): 12 s (45 k-points) and 19 s (128 k-points) on 4 vCPUs (Intel Xeon).", "r²SCAN single point with band energies (10 atoms, 90 k-points, bands at 112 k-points): 8 s on 16 vCPUs (AMD EPYC).", "r²SCAN single point with band energies, 3 runs (10 atoms, 90 k-points): from 15 s (bands at 8 k-points) to 21 s (bands at 20 k-points) on 4 vCPUs (Intel Xeon), summing to 57 s.", "HSE06 single point with band energies, 3 runs (10 atoms, 54 k-points): from 22 s (bands at 8 k-points) to 36 s (bands at 4 k-points) on 16 vCPUs, summing to 81 s.", "r²SCAN+SOC single point with band energies (10 atoms, 54 k-points, with a search for the band edges over many further k-points): 22 s on 16 vCPUs (AMD EPYC).", "r²SCAN+SOC ground state and band symmetries (10 atoms, 96 k-points): 76 s on 16 vCPUs (AMD EPYC).", "r²SCAN+SOC single point with independent-particle optics (10 atoms, 108 k-points, 2,916-point k-mesh for the optics, 266 bands): 9.0 min on 16 vCPUs (AMD EPYC).", "r²SCAN single point with independent-particle optics (10 atoms, 108 k-points, 2,916-point k-mesh for the optics, 133 bands): 66 s on 16 vCPUs (Intel Xeon).", "r²SCAN single point with independent-particle optics (10 atoms, 128 k-points, 133 bands, k·p interpolation between the k-points): 85 s on 4 vCPUs (Intel Xeon).", "Together these used 3.7 vCPU-hours."]}}